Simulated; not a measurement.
{"formula": "Gd3ONTe2", "space_group": "Pnma", "property": "Bader charges", "method": {"name": "r²SCAN, with Bader's analysis of the density", "program": "our DFT code", "known_error": "In our tests on over 100 crystals, our DFT code's and VASP's mean charges of an element differed by 0.01 e in the median, and by about 0.3 e at most, in perchlorates, where our DFT code's match a calculation with all the electrons."}, "notes": ["Sites are numbered by element in the order of the structure's list, and are given only where an element's atoms differ by 0.05 e or more.", "A Bader charge is not an oxidation state: in a salt it's usually smaller, and in an alloy it also counts how the atoms share the space.", "Our own script averages the atoms' charges, and gives any maximum of the density on a bond between two like atoms of a non-metal or metalloid to those atoms.", "The values leave out spin–orbit coupling.", "The remaining notes are on the crystal's structure and ground state.", "The gap in r²SCAN is typically 20 to 30% too narrow, by our tests.", "r²SCAN can choose the wrong magnetic order, or give one to a crystal that really has none."], "structure": {"cell": {"a": 13.458, "b": 4.096, "c": 12.21}, "sites": [["Gd", "4c", 0.0223, 0.25, 0.1208], ["Gd", "4c", 0.189, 0.25, 0.8526], ["Gd", "4c", 0.3949, 0.25, 0.1154], ["O", "4c", 0.0404, 0.25, 0.9333], ["N", "4c", 0.3697, 0.25, 0.2894], ["Te", "4c", 0.2722, 0.25, 0.5726], ["Te", "4c", 0.4337, 0.25, 0.848]], "relaxed_in": "r²SCAN", "starting_structure": "a calculated one from the Materials Project"}, "values": {"mean_charges_e": {"Gd": 1.89, "O": -1.37, "N": -1.74, "Te": -1.29}, "charges_of_unlike_sites_e": {"Gd1": 2.01, "Gd2": 1.93, "Gd3": 1.74}, "mean_basin_volumes_Å3": {"Gd": 17.4, "O": 13.1, "N": 16.9, "Te": 43.1}}, "ground_state": {"method": "r²SCAN", "program": "our DFT code", "energy_above_hull_meV_per_atom": 0, "magnetic_order": "antiferromagnetic"}, "run_times": {"this_property": ["Our DFT code, r²SCAN single point with Bader charges (28 atoms, 81 k-points, spin-polarised): 3.0 min on 16 vCPUs (AMD EPYC)."]}}